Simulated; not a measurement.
{"formula": "Nb3Ru4Ge", "space_group": "R-3m", "property": "relaxed structure and formation energy", "method": {"name": "r²SCAN", "program": "dft", "known_error": "On alloys and other crystals with few anions or none in our tests, it missed measured formation enthalpies by 0.05 eV per atom and volumes by 1.5% on average. Its competing phases and elements may have used any of our builds. Put on one zero, their energies agreed within 0.13 meV per atom in nine of ten, but about one magnetic run in fifty ended in another state."}, "notes": ["A learned potential took the relaxation's first steps, and DFT finished it. No distortion of lower symmetry was looked for, except any that an order of spins or orbitals brings, so the crystal may be unstable against one.", "The hull is built from a list of measured and predicted phases of these elements, in the same method. Most of those were relaxed by a learned potential and then loosely by DFT, which in a few left the potential's cell as it was.", "In our tests the cohesive energies of 22 transition metals missed by 0.4 eV per atom on average, and a compound carries its elements' errors in proportion.", "The states at the Fermi level are averaged over about 0.1 eV.", "A label such as Nb1 counts that element's sites, in the structure's order.", "The formation energy is relative to bcc Nb, hcp Ru and diamond Ge.", "Our list of phases has no other structure of this formula, so none was compared.", "The calculation leaves out spin–orbit coupling, which is strong on Ru, and can change or remove the moments, and with them the order and any gap."], "caution": "Some of these results are doubtful; see the notes after them.", "structure": {"cell": {"a": 4.372, "c": 22.02}, "sites": [["Nb", "3a", 0, 0, 0], ["Nb", "6c", 0, 0, 0.2502], ["Ru", "6c", 0, 0, 0.1277], ["Ru", "6c", 0, 0, 0.3824], ["Ge", "3b", 0, 0, 0.5]], "relaxed_in": "r²SCAN", "before_relaxation": {"source": "a calculated one from the Alexandria database", "space_group": "R-3m", "cell": {"a": 4.412, "c": 22.185}, "sites": [["Nb", "3a", 0, 0, 0], ["Nb", "6c", 0, 0, 0.2507], ["Ru", "6c", 0, 0, 0.1278], ["Ru", "6c", 0, 0, 0.3822], ["Ge", "3b", 0, 0, 0.5]]}}, "values": {"formation_energy_eV_per_atom": -0.314, "energy_above_hull_meV_per_atom": 59, "cohesive_energy_eV_per_atom": 6.36, "band_gap_eV": 0.0, "states_at_fermi_level_per_eV_per_atom": 0.71, "unenhanced_sommerfeld_coefficient_mJ_per_K2_per_mol_of_atoms": 1.68, "density_g_per_cm3": 10.33, "volume_Å3_per_atom": 15.19, "magnetic_order": "ferromagnetic", "kind_of_order_is_decided_in_this_method": true, "net_moment_μB_per_formula_unit": 0.95, "dimensions_of_bonding": 3, "is_polar": false, "nearest_neighbours_Å": {"Ru–Ge": 2.59, "Nb–Ru": 2.63}, "neighbours": {"Nb1": "8 Ru (6 at 2.75 and 2 at 2.81 Å) and 6 Nb at 3.12 Å", "Nb2": "8 Ru at 2.63 to 2.91 Å, 3 Nb at 3.12 Å and 3 Ge at 3.12 Å", "Ru1": "3 Ge at 2.67 Å, 5 Nb (1 at 2.70, 3 at 2.71 and 1 at 2.81 Å) and 6 Ru (3 at 3.05 and 3 at 3.06 Å)", "Ru2": "1 Ge at 2.59 Å, 7 Nb (3 at 2.63, 3 at 2.75 and 1 at 2.91 Å) and 3 Ru at 3.06 Å", "Ge": "8 Ru (2 at 2.59 and 6 at 2.67 Å) and 6 Nb at 3.12 Å"}, "lowest_mixture_of_other_formulas": [{"formula": "Nb2Ru3Ge2", "space_group": "R3m", "share_of_atoms": 0.438, "formation_energy_eV_per_atom": -0.464, "structure_is_from": "OQMD"}, {"formula": "NbRu", "space_group": "Immm", "share_of_atoms": 0.312, "formation_energy_eV_per_atom": -0.309, "structure_is_by_analogy": true}, {"formula": "Nb3Ru5", "space_group": "Pbam", "share_of_atoms": 0.25, "formation_energy_eV_per_atom": -0.292, "structure_is_from": "our own calculations"}], "energy_above_that_mixture_meV_per_atom": 59}, "notes_on_the_results": {"notes": ["DFT often gives a metal weak moments that the real one lacks, so this one's may not be real."]}, "run_times": {"relaxation_and_ground_state": ["The learned potential PET-MAD, first guess at the structure, which DFT may not use (8 atoms): 15 s on 4 vCPUs (AMD EPYC).", "r²SCAN single point, 7 runs: from 4 s (8 atoms, 108 k-points, spin-polarised) to 83 s (16 atoms, 128 k-points, spin-polarised, light settings) on 4 vCPUs (AMD EPYC), summing to 3.0 min.", "r²SCAN single point, 5 runs (spin-polarised): from 15 s to 28 s (both of those: 16 atoms, 128 k-points, light settings) on 16 vCPUs (AMD EPYC), summing to 98 s.", "r²SCAN relaxation, 3 runs (8 atoms): from 9 s (392 k-points, 5 steps) to 15 s (338 k-points, spin-polarised, 7 steps) on 16 vCPUs (AMD EPYC), summing to 37 s.", "r²SCAN single point with band energies (8 atoms, 864 k-points, bands at 180 k-points, spin-polarised): 18 s on 16 vCPUs (AMD EPYC).", "Together these used 54 vCPU-minutes."]}}